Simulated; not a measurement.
{"series": "Ions by the loss of OSiH3 from MMe2(OSiH3), in the gas", "what_changes": "the central atom, M", "about": "These values are gathered from the members' own records, and the series may have further members that aren't given here. A pair of members is compared in the methods that have both. The methods disagree on it if two put it in opposite orders, each by more than any stated margin, and it's otherwise too close to tell if one is within that margin. Signs are counted likewise. A percentage is null where the mean size is within the margin. Agreement between methods doesn't show that they're right.", "quantities": [{"quantity": "the threshold at 0 K of dissociative attachment, with the electron on what is lost, in eV", "methods_and_checks": ["A threshold is the least energy that an electron has to bring for the parts at rest, with no barrier or resonance calculated, and a negative one means that the step gives out energy. Single points in PySCF, in a triple-zeta basis with diffuse functions (quadruple zeta for CCSD(T)), on ωB97X-D3(BJ) structures, with a shared spin–orbit shift and, unless the value is vertical, zero-point energy. A member may never have been made. Each ion has the lowest form that any start reached. Other isomers weren't searched for, and may lie lower. Thresholds of attachment aren't checked against measurements."], "members": [{"member": "e⁻ + BMe2(OSiH3) → BMe2 + SiH3O⁻", "ωB97M-V": 3.28, "PBE0-D3(BJ)": 3.15, "r²SCAN-D4": 2.99, "B2GP-PLYP-D3(BJ)": 3.23, "CCSD(T)": 3.22}, {"member": "e⁻ + AlMe2(OSiH3) → AlMe2 + SiH3O⁻", "ωB97M-V": 2.78, "PBE0-D3(BJ)": 2.58, "r²SCAN-D4": 2.56, "B2GP-PLYP-D3(BJ)": 2.76, "CCSD(T)": 2.74}, {"member": "e⁻ + GaMe2(OSiH3) → GaMe2 + SiH3O⁻", "ωB97M-V": 1.71, "PBE0-D3(BJ)": 1.67, "r²SCAN-D4": 1.63, "B2GP-PLYP-D3(BJ)": 1.82, "CCSD(T)": 1.81}, {"member": "e⁻ + InMe2(OSiH3) → InMe2 + SiH3O⁻", "ωB97M-V": 1.12, "PBE0-D3(BJ)": 1.06, "r²SCAN-D4": 1.01, "B2GP-PLYP-D3(BJ)": 1.17, "CCSD(T)": 1.16}, {"member": "e⁻ + SiMe2(OSiH3) → SiMe2 + SiH3O⁻", "ωB97M-V": 1.22, "PBE0-D3(BJ)": 1.51, "r²SCAN-D4": 1.58, "B2GP-PLYP-D3(BJ)": 1.47, "CCSD(T)": 1.32}], "agreement": {"margin": 0.05, "all methods": {"on_each_member's_sign": {"agree": 5, "disagree": 0}, "on_each_pair's_order": {"agree": 9, "disagree": 0, "too_close_to_tell": 1}}, "PBE0-D3(BJ) against ωB97M-V": {"on_each_member's_sign": {"agree": 5, "disagree": 0}, "on_each_pair's_order": {"agree": 10, "disagree": 0}, "mean_difference": -0.028, "mean_absolute_difference_as_percent_of_the_mean_size": 7.1, "mean_absolute_difference_in_changes_between_members_as_percent_of_their_mean_size": 18.2}, "r²SCAN-D4 against ωB97M-V": {"on_each_member's_sign": {"agree": 5, "disagree": 0}, "on_each_pair's_order": {"agree": 9, "disagree": 0, "too_close_to_tell": 1}, "mean_difference": -0.068, "mean_absolute_difference_as_percent_of_the_mean_size": 10.5, "mean_absolute_difference_in_changes_between_members_as_percent_of_their_mean_size": 24.5}, "B2GP-PLYP-D3(BJ) against ωB97M-V": {"on_each_member's_sign": {"agree": 5, "disagree": 0}, "on_each_pair's_order": {"agree": 10, "disagree": 0}, "mean_difference": 0.068, "mean_absolute_difference_as_percent_of_the_mean_size": 4.7, "mean_absolute_difference_in_changes_between_members_as_percent_of_their_mean_size": 12.4}, "CCSD(T) against ωB97M-V": {"on_each_member's_sign": {"agree": 5, "disagree": 0}, "on_each_pair's_order": {"agree": 10, "disagree": 0}, "mean_difference": 0.028, "mean_absolute_difference_as_percent_of_the_mean_size": 3.4, "mean_absolute_difference_in_changes_between_members_as_percent_of_their_mean_size": 7.8}}}, {"quantity": "the threshold at 0 K of dissociative ionisation, in eV", "methods_and_checks": ["A threshold is the least energy that an electron has to bring for the parts at rest, with no barrier or resonance calculated, and a negative one means that the step gives out energy. Single points in PySCF, in a triple-zeta basis with diffuse functions (quadruple zeta for CCSD(T)), on ωB97X-D3(BJ) structures, with a shared spin–orbit shift and, unless the value is vertical, zero-point energy. A member may never have been made. Each ion has the lowest form that any start reached. Other isomers weren't searched for, and may lie lower. The check that follows covers only the members that are marked as within it. On 16 measured thresholds of dissociative ionisation (of halomethanes, three hydrides and three carbonyls), ωB97M-V is off by a mean of 0.25 eV (2.1%), which passes the limit of 3% that was set beforehand, as do its trends."], "members": [{"member": "e⁻ + BMe2(OSiH3) → BMe2⁺ + SiH3O + 2 e⁻", "ωB97M-V": 12.32, "PBE0-D3(BJ)": 12.28, "r²SCAN-D4": 12.19, "B2GP-PLYP-D3(BJ)": 12.42, "CCSD(T)": 12.56}, {"member": "e⁻ + AlMe2(OSiH3) → AlMe2⁺ + SiH3O + 2 e⁻", "ωB97M-V": 11.94, "PBE0-D3(BJ)": 11.83, "r²SCAN-D4": 11.9, "B2GP-PLYP-D3(BJ)": 12.06, "CCSD(T)": 12.18}, {"member": "e⁻ + GaMe2(OSiH3) → GaMe2⁺ + SiH3O + 2 e⁻", "ωB97M-V": 10.76, "PBE0-D3(BJ)": 10.64, "r²SCAN-D4": 10.72, "B2GP-PLYP-D3(BJ)": 10.89, "CCSD(T)": 11.03}, {"member": "e⁻ + InMe2(OSiH3) → InMe2⁺ + SiH3O + 2 e⁻", "ωB97M-V": 10.1, "PBE0-D3(BJ)": 9.92, "r²SCAN-D4": 9.99, "B2GP-PLYP-D3(BJ)": 10.16, "CCSD(T)": 10.27}, {"member": "e⁻ + SiMe2(OSiH3) → SiMe2⁺ + SiH3O + 2 e⁻", "ωB97M-V": 12.13, "PBE0-D3(BJ)": 12.13, "r²SCAN-D4": 12.15, "B2GP-PLYP-D3(BJ)": 12.31, "CCSD(T)": 12.43}], "agreement": {"margin": 0.05, "all methods": {"on_each_member's_sign": {"agree": 5, "disagree": 0}, "on_each_pair's_order": {"agree": 9, "disagree": 0, "too_close_to_tell": 1}}, "PBE0-D3(BJ) against ωB97M-V": {"on_each_member's_sign": {"agree": 5, "disagree": 0}, "on_each_pair's_order": {"agree": 10, "disagree": 0}, "mean_difference": -0.09, "mean_absolute_difference_as_percent_of_the_mean_size": 0.8, "mean_absolute_difference_in_changes_between_members_as_percent_of_their_mean_size": 7.6}, "r²SCAN-D4 against ωB97M-V": {"on_each_member's_sign": {"agree": 5, "disagree": 0}, "on_each_pair's_order": {"agree": 9, "disagree": 0, "too_close_to_tell": 1}, "mean_difference": -0.06, "mean_absolute_difference_as_percent_of_the_mean_size": 0.6, "mean_absolute_difference_in_changes_between_members_as_percent_of_their_mean_size": 6.4}, "B2GP-PLYP-D3(BJ) against ωB97M-V": {"on_each_member's_sign": {"agree": 5, "disagree": 0}, "on_each_pair's_order": {"agree": 10, "disagree": 0}, "mean_difference": 0.118, "mean_absolute_difference_as_percent_of_the_mean_size": 1.0, "mean_absolute_difference_in_changes_between_members_as_percent_of_their_mean_size": 4.6}, "CCSD(T) against ωB97M-V": {"on_each_member's_sign": {"agree": 5, "disagree": 0}, "on_each_pair's_order": {"agree": 10, "disagree": 0}, "mean_difference": 0.244, "mean_absolute_difference_as_percent_of_the_mean_size": 2.1, "mean_absolute_difference_in_changes_between_members_as_percent_of_their_mean_size": 5.0}}}, {"quantity": "the threshold at 0 K of dissociative attachment, with the electron on what remains, in eV", "methods_and_checks": ["A threshold is the least energy that an electron has to bring for the parts at rest, with no barrier or resonance calculated, and a negative one means that the step gives out energy. Single points in PySCF, in a triple-zeta basis with diffuse functions (quadruple zeta for CCSD(T)), on ωB97X-D3(BJ) structures, with a shared spin–orbit shift and, unless the value is vertical, zero-point energy. A member may never have been made. Each ion has the lowest form that any start reached. Other isomers weren't searched for, and may lie lower. Thresholds of attachment aren't checked against measurements."], "members": [{"member": "e⁻ + BMe2(OSiH3) → BMe2⁻ + SiH3O", "ωB97M-V": 6.39, "PBE0-D3(BJ)": 6.31, "r²SCAN-D4": 6.23, "B2GP-PLYP-D3(BJ)": 6.47, "CCSD(T)": 6.32}, {"member": "e⁻ + AlMe2(OSiH3) → AlMe2⁻ + SiH3O", "ωB97M-V": 5.02, "PBE0-D3(BJ)": 4.86, "r²SCAN-D4": 4.92, "B2GP-PLYP-D3(BJ)": 5.16, "CCSD(T)": 5.03}, {"member": "e⁻ + GaMe2(OSiH3) → GaMe2⁻ + SiH3O", "ωB97M-V": 3.9, "PBE0-D3(BJ)": 3.84, "r²SCAN-D4": 3.83, "B2GP-PLYP-D3(BJ)": 4.09, "CCSD(T)": 4.03}, {"member": "e⁻ + InMe2(OSiH3) → InMe2⁻ + SiH3O", "ωB97M-V": 3.05, "PBE0-D3(BJ)": 2.96, "r²SCAN-D4": 2.92, "B2GP-PLYP-D3(BJ)": 3.14, "CCSD(T)": 3.1}, {"member": "e⁻ + SiMe2(OSiH3) → SiMe2⁻ + SiH3O", "ωB97M-V": 4.07, "PBE0-D3(BJ)": 4.01, "r²SCAN-D4": 4.01, "B2GP-PLYP-D3(BJ)": 4.26, "CCSD(T)": 4.14}], "agreement": {"margin": 0.05, "all methods": {"on_each_member's_sign": {"agree": 5, "disagree": 0}, "on_each_pair's_order": {"agree": 10, "disagree": 0}}, "PBE0-D3(BJ) against ωB97M-V": {"on_each_member's_sign": {"agree": 5, "disagree": 0}, "on_each_pair's_order": {"agree": 10, "disagree": 0}, "mean_difference": -0.09, "mean_absolute_difference_as_percent_of_the_mean_size": 2.0, "mean_absolute_difference_in_changes_between_members_as_percent_of_their_mean_size": 2.9}, "r²SCAN-D4 against ωB97M-V": {"on_each_member's_sign": {"agree": 5, "disagree": 0}, "on_each_pair's_order": {"agree": 10, "disagree": 0}, "mean_difference": -0.104, "mean_absolute_difference_as_percent_of_the_mean_size": 2.3, "mean_absolute_difference_in_changes_between_members_as_percent_of_their_mean_size": 3.3}, "B2GP-PLYP-D3(BJ) against ωB97M-V": {"on_each_member's_sign": {"agree": 5, "disagree": 0}, "on_each_pair's_order": {"agree": 10, "disagree": 0}, "mean_difference": 0.138, "mean_absolute_difference_as_percent_of_the_mean_size": 3.1, "mean_absolute_difference_in_changes_between_members_as_percent_of_their_mean_size": 4.1}, "CCSD(T) against ωB97M-V": {"on_each_member's_sign": {"agree": 5, "disagree": 0}, "on_each_pair's_order": {"agree": 10, "disagree": 0}, "mean_difference": 0.038, "mean_absolute_difference_as_percent_of_the_mean_size": 1.5, "mean_absolute_difference_in_changes_between_members_as_percent_of_their_mean_size": 5.9}}}]}